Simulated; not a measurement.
{"formula": "BaSnF6", "space_group": "Fm-3m", "property": "elastic stiffness", "method": {"name": "r²SCAN, from the stresses under strains of about 1% with the atoms relaxed, at 0 K", "program": "dft", "known_error": "In our tests of r²SCAN on semiconductors and insulators without moments, the bulk modulus was typically 6% from the measured one (167 crystals), and the shear modulus 4%, mostly too high (57)."}, "notes": ["The constants are the independent ones, in Voigt's notation.", "The first three moduli are a polycrystal's, as Hill's means of Reuss's and Voigt's bounds, and they give the sound speeds and the Debye temperature. The hydrostatic bulk modulus is a single crystal's, in the limit of zero pressure. The minimum conductivity is Cahill's estimate of what vibrations alone would carry in the same solid fully disordered, at high temperature, and isn't the crystal's.", "An elastically stable crystal can still have unstable vibrations.", "The values leave out spin–orbit coupling.", "The remaining notes are on the crystal's structure and ground state.", "The gap of a halide in r²SCAN is typically 25 to 35% too narrow, by our tests."], "caution": "Some of these results are doubtful; see the notes after them.", "structure": {"cell": {"a": 9.119}, "sites": [["Ba", "4a", 0, 0, 0], ["Sn", "4b", 0.5, 0.5, 0.5], ["F", "24e", 0.2837, 0, 0]], "relaxed_in": "r²SCAN", "starting_structure": "a calculated one from the Alexandria database"}, "values": {"bulk_modulus_GPa": 43.3, "shear_modulus_GPa": 14.6, "young_modulus_GPa": 39.3, "poisson_ratio": 0.35, "elastically_stable": true, "elastic_constants_GPa": {"C11": 112, "C12": 9.1, "C44": 3.9}, "density_g_per_cm3": 3.24, "hydrostatic_bulk_modulus_GPa": 43.3, "bulk_modulus_bounds_GPa": [43.3, 43.3], "shear_modulus_bounds_GPa": [6.3, 22.9], "universal_anisotropy_index": 13, "bulk_over_shear_modulus": 2.98, "young_moduli_along_x_y_z_GPa": [110, 110, 110], "linear_compressibilities_along_x_y_z_per_TPa": [7.7, 7.7, 7.7], "longitudinal_sound_speed_km_per_s": 4.4, "transverse_sound_speed_km_per_s": 2.12, "mean_sound_speed_km_per_s": 2.38, "debye_temperature_K": 247, "minimum_lattice_thermal_conductivity_W_per_m_K": 0.58}, "ground_state": {"method": "r²SCAN", "program": "dft", "energy_above_hull_meV_per_atom": 60, "magnetic_order": "none"}, "notes_on_the_results": {"notes": ["The crystal is so anisotropic that its polycrystal's shear modulus, and what follows from that, is only a rough guide.", "The remaining notes are on the crystal's structure and ground state.", "The crystal lies 60 meV per atom above another structure of this formula, one from the Materials Project in space group R-3."]}, "run_times": {"this_property": ["r²SCAN relaxation in a fixed cell for the elastic constants, 2 runs (8 atoms, 5×5×5 k-mesh, 3 steps): 20 s each on 4 vCPUs (Intel Xeon)."]}}